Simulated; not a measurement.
{"reaction": "Bi(NEtMe)3 → Bi(NHMe)(NEtMe)2 + C2H4", "what": "Loss of an alkene from NEtMe in tris(ethylmethylamido)bismuth, in the gas", "ligands": {"NEtMe": "ethylmethylamido", "NHMe": "methylamido"}, "about": "Each species is calculated as one uncharged molecule in vacuum, in its lowest form found, whatever its form in a real solid, liquid or vapour. Molecules are chosen to fill series, and some have never been made.", "series": ["Loss of an alkene from NEtMe in M(NEtMe)3, in the gas", "Loss of an alkene from X in BiX3, in the gas"], "method": {"program": "The DFT code, in Gaussian basis sets, with all electrons and scalar relativity (X2C).", "structures": "Shapes, conformers and spins were searched with the learned potential OrbMol-v2. The lowest few of each spin were then relaxed in PBE0-D3(BJ), which also gave the harmonic vibrations. That used x2c-TZVPPall on C and H, and the energies' basis on other atoms.", "energies": "Single points on those structures, each with a search for lower electronic states, in x2c-TZVPPall (quadruple zeta from K on) with added diffuse functions, and with no counterpoise correction. Open shells are unrestricted, and so is a singlet where that lowers it. Each species has the spin that is lowest in ωB97M-V, which is the main method. ωB97M(2) is a double hybrid.", "CCSD(T)": "On restricted Hartree–Fock orbitals, in x2c-TZVPPall, plus MP2's change on going to x2c-QZVPPall with added diffuse functions. Hf to Hg instead have cc-pwCVTZ-PP and cc-pwCVQZ-PP, with core potentials. The valence is correlated, with any shells just under it, and the rest is frozen. It isn't extrapolated to a complete basis.", "thermal_terms": "An ideal gas at 1 bar, of rigid rotors with PBE0-D3(BJ)'s unscaled harmonic vibrations. The entropy of modes under about 100 cm⁻¹ is damped by Grimme's formula. Only one conformer counts, so entropies and free energies of floppy molecules are rough. All the methods share these terms, and the spin–orbit shift.", "charges_and_bond_orders": "Intrinsic charges and spin populations come from the DFT code's own form of intrinsic atomic orbitals, and bond orders are Wiberg–Mayer indices in similar orbitals.", "spin_orbit_coupling": "Its shift is that of self-consistent two-component PBE0, in a triple-zeta basis with spin–orbit core potentials on heavy atoms. A light degenerate radical has its first-order lowering instead, and a free F, Cl or Br atom has its hydride's shift plus that lowering (an atom's from the DFT code's built-in PBE atom)."}, "check_against_measurements": "This kind of step is unchecked, as the check had no such case. On 16 measured enthalpies of reductive elimination (of H2, CH4, SiH4 or a halogen, mostly from groups 13 and 14), ωB97M-V is off by a mean of 11 kJ/mol (3.7%), and passes the marks that were set beforehand.", "check_of_the_search": "Of 139 random reactions that were searched again, with 2.5 times the effort and other random starts, 0 of 263 species and 2 of 32 saddles came out over 4 kJ/mol lower. The largest fall in a barrier was 41 kJ/mol (13%). The reaction enthalpies moved by a mean of 0.1 kJ/mol (0.04%). That leaves out 1 whose repeat hadn't ended.", "products_less_reactants": {"enthalpy_at_298_K_kJ_per_mol": {"ωB97M-V": 82.6, "PBE0-D3(BJ)": 95.8, "r²SCAN-D4": 86.4, "ωB97M(2)": 85.5, "CCSD(T)": 80.2}, "agreement": "The 5 values agree on its sign. They span 16 kJ/mol, or 19% of ωB97M-V's.", "its_parts_kJ_per_mol": {"ωB97M-V electronic energy": 93.1, "spin–orbit shift": -0.2, "PBE0-D3(BJ) zero-point energy": -14.0, "heating to 298 K": 3.8}, "PBE0-D3(BJ)_entropy_at_298_K_J_per_mol_K": 175, "ωB97M-V_Gibbs_energy_at_1_bar_kJ_per_mol": {"298 K": 31, "500 K": -5, "700 K": -41}, "D3(BJ)_dispersion's_part_of_PBE0's_value_kJ_per_mol": 17.9}, "barrier": {"path": "One step, in the reactant's spin, in which a hydrogen moves from the alkyl group's second carbon to the ligand's donor atom, whose bond to that group breaks. No other mechanism was searched, and one may be faster.", "search": "It's the lowest found in 48 tries with the learned potential OrbMol-v2, refined in PBE0-D3(BJ). Only the potential's own saddle, which lies close by, was followed downhill to both sides.", "check_against_measurements": "This kind of step is unchecked, as the check had no such case. A check on 9 measured activation energies (of β-hydride elimination from alkyls of B, Al and Ga, and of the decay of SiH4, Si2H6 and GeH4) missed its marks, as only 5 gave a saddle in PBE0. With ωB97M-V added for such saddles, 9 of the same cases give one, and ωB97M-V is off by a mean of 10 kJ/mol (6.3%), and most on Si2H6, whose saddle lies under its products. Its changes between like molecules are 83% off, and too few are clear for a verdict.", "from_the_separate_reactants_to_the_saddle_without_tunnelling": {"enthalpy_at_298_K_kJ_per_mol": {"ωB97M-V": 256.0, "PBE0-D3(BJ)": 242.3, "r²SCAN-D4": 232.0, "ωB97M(2)": 254.8, "CCSD(T)": 250.0}, "agreement": "The 5 values agree on its sign. They span 24 kJ/mol, or 9% of ωB97M-V's.", "its_parts_kJ_per_mol": {"ωB97M-V electronic energy": 274.4, "spin–orbit shift": -2.9, "PBE0-D3(BJ) zero-point energy": -15.0, "heating to 298 K": -0.5}, "PBE0-D3(BJ)_entropy_at_298_K_J_per_mol_K": -5, "ωB97M-V_Gibbs_energy_at_1_bar_kJ_per_mol": {"298 K": 257, "500 K": 258, "700 K": 259}, "D3(BJ)_dispersion's_part_of_PBE0's_value_kJ_per_mol": -1.8}, "saddle_in_PBE0-D3(BJ)": {"imaginary_wavenumber_cm⁻¹": 1143, "breaking": [{"bond": "C–H", "length_Å": 1.681, "order": 0.3}, {"bond": "N–C", "length_Å": 1.538, "order": 0.89}], "forming": [{"bond": "N–H", "length_Å": 1.158, "order": 0.56}], "moving_hydrogen's_intrinsic_charge_e": 0.27, "centre's_intrinsic_charge_e": 1.04, "atoms_Å": "Bi 0.000 0.000 0.000; C -1.339 -0.106 -3.027; C 0.131 -0.466 -3.073; N 0.887 -0.003 -1.931; C 2.291 -0.319 -2.047; H -1.871 -0.638 -2.233; H -1.475 0.966 -2.870; H -1.822 -0.375 -3.967; H 0.575 -0.012 -3.970; H 0.235 -1.556 -3.211; H 2.831 0.024 -1.166; H 2.476 -1.398 -2.165; H 2.715 0.184 -2.926; C 2.402 -2.703 2.396; C 2.314 -2.178 1.005; N 0.801 -1.916 0.925; C 0.094 -3.074 0.364; H 2.547 -3.777 2.490; H 0.865 -2.110 2.065; H 3.053 -2.146 3.067; H 2.812 -1.223 0.843; H 2.582 -2.852 0.186; H -0.987 -2.937 0.431; H 0.365 -3.961 0.945; H 0.365 -3.237 -0.681; C 3.183 1.237 2.748; C 1.764 1.030 2.245; N 1.678 1.047 0.794; C 1.883 2.359 0.219; H 3.846 0.473 2.338; H 3.575 2.218 2.473; H 3.208 1.162 3.836; H 1.108 1.792 2.698; H 1.421 0.057 2.611; H 1.701 2.330 -0.857; H 2.919 2.683 0.360; H 1.235 3.135 0.658"}}, "rates": {"method": "Transition-state theory for this one path, with no tunnelling or recrossing. It's capped where the step or its reverse would outrun the collisions of hard spheres 5 Å across. It's the forward rate alone, in the high-pressure limit, so a small molecule at a reactor's pressure can be far slower, and a surface far faster. The rates aren't checked against measurements, and an error of 10 kJ/mol changes one 8-fold at 300 °C. The methods share their entropies, whose error can be tenfold too, and isn't in the spread.", "200 °C": {"log10_of_the_rate_per_s": {"ωB97M-V": -15.5, "PBE0-D3(BJ)": -14.0, "r²SCAN-D4": -12.9, "ωB97M(2)": -15.4, "CCSD(T)": -14.9}, "spread_across_methods_in_powers_of_ten": 2.7, "in_ωB97M-V": {"set_by": "the saddle", "ΔH_kJ_per_mol": 256, "log10_of_the_prefactor_of_exp(−ΔH/RT)_per_s": 12.8}}, "300 °C": {"log10_of_the_rate_per_s": {"ωB97M-V": -10.5, "PBE0-D3(BJ)": -9.2, "r²SCAN-D4": -8.3, "ωB97M(2)": -10.4, "CCSD(T)": -10.0}, "spread_across_methods_in_powers_of_ten": 2.2, "in_ωB97M-V": {"set_by": "the saddle", "ΔH_kJ_per_mol": 256, "log10_of_the_prefactor_of_exp(−ΔH/RT)_per_s": 12.8}}, "400 °C": {"log10_of_the_rate_per_s": {"ωB97M-V": -7.0, "PBE0-D3(BJ)": -5.9, "r²SCAN-D4": -5.1, "ωB97M(2)": -6.9, "CCSD(T)": -6.5}, "spread_across_methods_in_powers_of_ten": 1.9, "in_ωB97M-V": {"set_by": "the saddle", "ΔH_kJ_per_mol": 256, "log10_of_the_prefactor_of_exp(−ΔH/RT)_per_s": 12.9}}}, "species": [{"species": "Bi(NEtMe)3", "name": "tris(ethylmethylamido)bismuth", "formula": "C9H24BiN3", "spin": "singlet", "starts_relaxed": {"by the learned potential": 56, "by DFT, until clearly higher": 2}, "in_PBE0-D3(BJ)": {"bonds_to_the_centre": [{"ligand": "NEtMe", "count": 3, "distances_Å": {"Bi–N": 2.135}, "bond_order": 0.82, "relaxed_force_constant_N_per_m": 205, "ligand's_intrinsic_charge_e": -0.36}], "angles_degrees": {"N–Bi–N": [90, 106]}, "centre's_charge_e": {"intrinsic": 1.09, "Bader": 1.46}, "dipole_moment_D": 1.1, "highest_filled_level_eV": -5.55, "orbital_gap_eV": 5.03, "zero_point_energy_kJ_per_mol": 865.5, "entropy_at_298_K_J_per_mol_K": 600, "strongest_harmonic_infrared_bands_[cm⁻¹,km/mol]": [[1010, 196], [2933, 217], [2944, 218], [2979, 195], [3127, 86]], "atoms_Å": "Bi 0.000 0.000 0.000; C 0.089 -1.938 -3.184; C 0.191 -0.426 -3.009; N 0.987 0.027 -1.893; C 2.397 -0.249 -2.010; H 1.071 -2.392 -3.325; H -0.369 -2.401 -2.306; H -0.520 -2.188 -4.056; H -0.821 -0.014 -2.905; H 0.598 0.014 -3.930; H 2.923 0.144 -1.139; H 2.643 -1.316 -2.092; H 2.802 0.251 -2.901; C 2.499 -2.849 2.219; C 2.031 -2.175 0.937; N 0.638 -1.791 0.976; C -0.275 -2.901 0.869; H 3.562 -3.091 2.155; H 1.961 -3.778 2.410; H 2.347 -2.188 3.074; H 2.628 -1.274 0.775; H 2.229 -2.846 0.084; H -1.309 -2.547 0.805; H -0.224 -3.552 1.750; H -0.086 -3.535 -0.014; C 3.108 1.144 2.853; C 1.687 1.053 2.318; N 1.634 1.067 0.869; C 1.875 2.372 0.295; H 3.711 0.317 2.474; H 3.592 2.078 2.561; H 3.108 1.100 3.944; H 1.089 1.875 2.749; H 1.242 0.118 2.670; H 1.714 2.342 -0.784; H 2.912 2.686 0.457; H 1.228 3.158 0.719"}}, {"species": "Bi(NHMe)(NEtMe)2", "name": "bis(ethylmethylamido)(methylamido)bismuth", "formula": "C7H20BiN3", "spin": "singlet", "starts_relaxed": {"by the learned potential": 40, "by DFT, until clearly higher": 2}, "in_PBE0-D3(BJ)": {"bonds_to_the_centre": [{"ligand": "NHMe", "count": 1, "distances_Å": {"Bi–N": 2.133}, "bond_order": 0.84, "relaxed_force_constant_N_per_m": 207, "ligand's_intrinsic_charge_e": -0.37}, {"ligand": "NEtMe", "count": 2, "distances_Å": {"Bi–N": 2.14}, "bond_order": 0.81, "relaxed_force_constant_N_per_m": 214, "ligand's_intrinsic_charge_e": -0.36}], "angles_degrees": {"N–Bi–N": [87, 90, 103]}, "centre's_charge_e": {"intrinsic": 1.1, "Bader": 1.46}, "dipole_moment_D": 1.03, "highest_filled_level_eV": -5.73, "orbital_gap_eV": 5.07, "zero_point_energy_kJ_per_mol": 717.3, "entropy_at_298_K_J_per_mol_K": 556, "strongest_harmonic_infrared_bands_[cm⁻¹,km/mol]": [[1011, 107], [2931, 223], [2945, 226], [2977, 106], [3124, 98]], "atoms_Å": "Bi 0.000 0.000 0.000; C -0.543 -0.352 3.014; N -0.530 -1.081 1.761; H 0.444 -0.024 3.369; H -1.167 0.542 2.918; H -0.992 -0.960 3.807; H 0.068 -1.898 1.817; C 1.976 -3.127 -2.329; C 1.177 -1.848 -2.128; N 0.354 -1.892 -0.935; C -0.826 -2.717 -1.086; H 2.610 -3.045 -3.215; H 1.328 -3.994 -2.466; H 2.614 -3.314 -1.464; H 1.877 -1.013 -2.033; H 0.569 -1.660 -3.031; H -1.455 -2.641 -0.197; H -0.550 -3.771 -1.193; H -1.434 -2.451 -1.967; C 4.258 -0.920 0.278; C 2.872 -0.743 0.881; N 2.100 0.292 0.234; C 2.539 1.632 0.529; H 4.183 -1.160 -0.784; H 4.863 -0.018 0.380; H 4.791 -1.732 0.778; H 2.974 -0.541 1.962; H 2.328 -1.687 0.783; H 1.844 2.366 0.109; H 3.520 1.843 0.088; H 2.619 1.833 1.611"}}, {"species": "C2H4", "name": "ethylene", "formula": "C2H4", "smiles": "C=C", "spin": "singlet"}], "run_times": ["search over shapes, conformers and spins, with the learned potential OrbMol-v2, 3 runs (6 to 37 atoms): 14 to 366 s each on 4 vCPUs (AMD EPYC).", "PBE0-D3(BJ) relaxations and vibrations, in the DFT code, 2 runs (31 to 37 atoms): 526 to 609 s each on 16 vCPUs (AMD EPYC).", "single points in four functionals, with PBE0's charges and bond orders, in the DFT code, 3 runs (31 to 37 atoms): 200 to 269 s each on 16 vCPUs (AMD EPYC).", "PBE0-D3(BJ) relaxations and vibrations, in the DFT code (6 atoms): 10 s on 4 vCPUs (AMD EPYC).", "single points in four functionals, with PBE0's charges and bond orders, in the DFT code (6 atoms): 17 s on 4 vCPUs (AMD EPYC).", "PBE0 single points without and with spin–orbit coupling, in the DFT code, 3 runs (31 to 37 atoms): 28 to 39 s each on 16 vCPUs (AMD EPYC).", "CCSD(T) in a triple-zeta basis, and MP2 in a quadruple-zeta one, in the DFT code, 3 runs (31 to 37 atoms): 61 to 90 s each on one H200.", "PBE0 single points without and with spin–orbit coupling, in the DFT code (6 atoms): 3 s on 4 vCPUs (AMD EPYC).", "CCSD(T) in a triple-zeta basis, and MP2 in a quadruple-zeta one, in the DFT code (6 atoms): 5 s on 4 vCPUs (AMD EPYC).", "search for the saddle point, with the learned potential OrbMol-v2 (37 atoms): 1,682 s on 4 vCPUs (AMD EPYC).", "PBE0-D3(BJ) saddle search and vibrations, in the DFT code (37 atoms): 401 s on 16 vCPUs (AMD EPYC)."]}